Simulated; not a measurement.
{"formula": "Li3V(HPO4)(PO4)(OH)", "space_group": "C2/m", "property": "orbital make-up of the electronic states", "method": {"name": "r²SCAN+U (U = 1 eV on V), with Löwdin's projections of the states", "program": "our DFT code", "known_error": "In our tests on eleven compounds of Cr to Ni, VASP's U, which acts on other orbitals than our DFT code's, gave the d states 1 to 9 points more of the valence edge, in one made the lowest empty state another band's, and moved the d states' centre up by up to 0.4 eV and the anion's p down by up to 0.6 in the five where those were compared, while another choice of orbitals often changes a share by 10 to 60% of itself."}, "notes": ["Our DFT code projects the states on free atoms' orbitals, made orthogonal by Löwdin's method, and our own script averages over energy, so counts and shares are approximate.", "A shell's centre is the mean energy of the middle 80% of its filled states, over all its element's atoms, and its marks are the means around their 10% and 90% points. Its count includes its share of the bonds, so a formally empty shell has one too.", "Energies are from the valence-band top, and states are counted down to −12 eV. A shell may have gaps between its marks, so its centre is a mean and needn't be a level. Weight in a distant band can pull a mark far out, and the centre too.", "The U lowers the filled states of the shell that it acts on and raises the empty ones, so these figures depend on its size.", "The shares of the highest filled and the lowest empty state are means over any states that are degenerate with them. Those within 0.3 eV can differ, since a flatter band nearby can outweigh that state.", "The rest of the states lies in shells that aren't named, such as most elements' outer s, or in no orbital, as between the atoms. Most metals' empty p shells aren't projected on, so their neighbours' counts and shares take in part of that weight.", "The remaining notes are on the crystal's structure and ground state.", "In our tests on oxides, the gap in r²SCAN with a U missed measured ones by 0.5 eV on average, and was about as often too wide as too narrow.", "r²SCAN+U can choose the wrong magnetic order, or give one to a crystal that really has none."], "caution": "Some of these results are doubtful; see the notes after them.", "structure": {"cell": {"a": 14.339, "b": 7.128, "c": 6.667, "beta": 94.2}, "sites": [["Li", "4e", 0.25, 0.25, 0], ["Li", "4h", 0, 0.2313, 0.5], ["Li", "4i", 0.3776, 0, 0.8001], ["V", "4f", 0.25, 0.25, 0.5], ["H", "4i", 0.0518, 0, 0.8616], ["H", "4i", 0.1926, 0, 0.7269], ["P", "4i", 0.1224, 0, 0.1869], ["P", "4i", 0.3949, 0, 0.2657], ["O", "4i", 0.0292, 0, 0.2823], ["O", "4i", 0.114, 0, 0.95], ["O", "4i", 0.2402, 0, 0.6307], ["O", "4i", 0.3365, 0, 0.0633], ["O", "4i", 0.4997, 0, 0.2566], ["O", "8j", 0.1303, 0.322, 0.6108], ["O", "8j", 0.1786, 0.1786, 0.2393]], "relaxed_in": "r²SCAN+U (U = 1 eV on V)", "starting_structure": "a calculated one from the Materials Project"}, "values": {"filled_shells": {"V 3d": {"electrons_per_atom": 3.1, "centre_eV": -2.14, "lower_mark_eV": -6.8, "upper_mark_eV": 0.0}, "H 1s": {"electrons_per_atom": 0.3, "centre_eV": -8.86, "lower_mark_eV": -11.3, "upper_mark_eV": -6.0}, "P 3p": {"electrons_per_atom": 1.1, "centre_eV": -6.61, "lower_mark_eV": -8.6, "upper_mark_eV": -4.3}, "O 2p": {"electrons_per_atom": 5.1, "centre_eV": -4.52, "lower_mark_eV": -8.0, "upper_mark_eV": -2.1}}, "shares_within_0.3_eV_of_the_valence_band_top_percent": {"V 3d": 80, "O 2p": 17, "the rest": 2}, "shares_within_0.3_eV_of_the_conduction_band_bottom_percent": {"V 3d": 86, "O 2p": 12, "P 3p": 1, "the rest": 2}, "shares_of_the_highest_filled_state_percent": {"V 3d": 76, "O 2p": 21, "the rest": 3}, "shares_of_the_lowest_empty_state_percent": {"V 3d": 86, "O 2p": 12, "the rest": 1}, "other_spins_edge_below_the_valence_band_top_eV": 1.62, "other_spins_edge_above_the_conduction_band_bottom_eV": 1.26, "top_and_bottom_have_opposite_spins": false}, "ground_state": {"method": "r²SCAN+U", "program": "our DFT code", "energy_above_hull_meV_per_atom": 35, "magnetic_order": "ferromagnetic", "kind_of_order_is_decided_in_this_method": false}, "notes_on_the_results": {"notes": ["What a shell has below the lowest energy that is counted, as in the 2s bands of N, O and F, is left out, so its count can be short. That limit may run through a band here, so the marks and centres of H 1s may depend on it.", "The remaining notes are on the crystal's structure and ground state.", "The magnetic order is undecided, since the lowest states are too close to rank with confidence.", "The electrons with a U may settle in several states, and this is the lowest that a search found in this cell."]}, "run_times": {"this_property": ["Our DFT code, r²SCAN+U single point with density of states (34 atoms, 4×4×4 k-mesh, 9×9×9 k-mesh for the density of states, spin-polarised): 3.5 min on 16 vCPUs (Intel Xeon)."]}}